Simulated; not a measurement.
{"formula": "Ba2ZrS4", "space_group": "I4/mmm", "property": "the band gap as a Kohn–Sham gap plus an explicit derivative discontinuity", "method": {"name": "the GLLB-SC potential, starting from the crystal as relaxed in r²SCAN+rVV10", "program": "GPAW 26.7.0", "run_in": "GLLB-SC", "in_general": "Kuisma and colleagues' potential (2010) models exact exchange, and jumps when an electron is added. It runs self-consistently on the ground state's structure, in any antiferromagnetic order, without spin–orbit coupling. Against measured gaps (Tran and Blaha's list, 2017), at measured cells, ours err by 0.35 eV without bias for 29 common s–p semiconductors. They average 0.8 eV too high for 19 wide-gap insulators, and 0.9 too low for four copper(I) compounds. GPAW gives the levels and the discontinuity, and our own scripts find the band edges. Any check in JDFTx uses pseudopotentials from an atomic solver of our own, since it can't read GPAW's files."}, "values": {"band_gap_in_GLLB-SC_in_eV": 1.78, "excess_of_the_least_direct_gap_over_the_band_gap_in_GLLB-SC_in_eV": 0.08}, "structure": {"cell": {"a": 4.959, "c": 15.761}, "sites": [["Ba", "4e", 0, 0, 0.3582], ["Zr", "2a", 0, 0, 0], ["S", "4c", 0, 0.5, 0], ["S", "4e", 0, 0, 0.1636]], "relaxed_in": "r²SCAN+rVV10", "starting_structure": "a calculated one from the Materials Project"}, "notes_on_the_results": {"notes": ["Band gap in GLLB-SC, by GPAW, on the structure that r²SCAN+rVV10 gave: 1.78 eV, indirect, from the zone-boundary point k = (0.5, 0.5, 0) to Γ. The least direct gap is 1.86 eV, at Γ. Here k is in the reciprocal axes of the conventional cell.", "The Kohn–Sham levels lie 1.27 eV apart, and the derivative discontinuity raises the empty ones by 0.51 eV.", "Band gap in r²SCAN+rVV10 itself, by our DFT code in the ground state: 0.89 eV, indirect, from the zone-boundary point k = (0.5, 0.5, 0) to Γ."]}, "run_times": {"this_calculation": ["GPAW, GLLB-SC ground state and band-edge search (7 atoms, 100 k-points): 6.1 min on 16 vCPUs (AMD EPYC)."]}}